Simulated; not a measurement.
{"formula": "SnNb2O6", "space_group": "R3m", "property": "quasiparticle band gap", "method": {"name": "G₀W₀ from r²SCAN, without phonons or spin–orbit coupling, but for the values that name the coupling", "program": "dft", "known_error": "In our tests on 47 oxides of early transition metals, G₀W₀ from r²SCAN was nearly always too wide: by 0.3 eV on average against ten band gaps, and by 1.2 against 37 edges of absorption. With Ti, V or Cr that is probably partly because our basis is incomplete."}, "notes": ["For the gap with spin–orbit coupling, each band edge is moved as the coupling moves it in r²SCAN.", "Excitons absorb light below this gap: by some tens of meV in a covalent semiconductor, by up to several tenths of an eV in an oxide, and by 1 to 4 eV where molecular ions or separate groups, such as NO₂⁻ or VO₄³⁻, hold them.", "The DFT code gives the quasiparticle levels, and our own scripts extrapolate them in plane waves and k-points and interpolate them onto a denser mesh of k-points.", "Coordinates of k are in the reciprocal axes of the conventional cell."], "caution": "The crystal's structure or ground state is in some doubt; see the notes after the results.", "values": {"band_gap_eV": 3.7, "gap_type": "direct, or nearly so", "valence_top_at": "near k = (0.32, 0.36, 0.49)", "conduction_bottom_at": "near k = (0.32, 0.36, 0.49)", "least_direct_gap_eV": 3.7, "numerical_error_eV": 0.06, "quasiparticle_weight_at_valence_top": 0.77, "quasiparticle_weight_at_conduction_bottom": 0.78, "gap_between_the_same_states_in_r²SCAN_eV": 2.45, "gap_between_the_same_states_with_bare_exchange_eV": 11.1, "band_gap_with_spin_orbit_eV": 3.68, "least_direct_gap_with_spin_orbit_eV": 3.68}, "measured": ["Measured on Nb2SnO6 (C2/c): band gap 2.4 eV.", "Measured on Nb2SnO6 (C2/c): band gap 2.3 eV.", "Measured on Nb2SnO6 (C2/c): optical gap 2.33 eV (roughly, with about 2.45 eV in most powders from a flux, at an unstated temperature, by diffuse reflectance)."], "structure": {"cell": {"a": 10.583, "c": 11.589}, "sites": [["Sn", "3a", 0, 0, 0], ["Sn", "3a", 0, 0, 0.2716], ["Sn", "3a", 0, 0, 0.6116], ["Nb", "18c", 0.0169, 0.3383, 0.1366], ["O", "9b", 0.0892, 0.9108, 0.1287], ["O", "9b", 0.1554, 0.8446, 0.789], ["O", "9b", 0.1799, 0.8201, 0.5136], ["O", "9b", 0.2339, 0.7661, 0.1764], ["O", "18c", 0.0499, 0.381, 0.9837]], "relaxed_in": "r²SCAN", "starting_structure": "a guess, made by putting other elements into another crystal's structure, and relaxing or resizing it with learned potentials"}, "ground_state": {"method": "r²SCAN", "program": "dft", "energy_above_hull_meV_per_atom": 30, "band_gap_eV": 2.44, "band_gap_with_spin_orbit_eV": 2.42, "magnetic_order": "none"}, "notes_on_the_results": {"notes": ["Other k-points, in another valley or along a flat band, lie so near an edge in energy that whether the gap is direct is too close to tell. Taken at face value, the valence band is 0.01 eV lower at a point near k = (0, 0, 0.37) than at a point near k = (0.32, 0.36, 0.49), and the conduction band is about as high at a point near k = (0.33, 0.33, 0) as at a point near k = (0.32, 0.36, 0.49).", "On 16 k-points, with the screening and the empty bands cut off at 100 eV, G₀W₀'s gap is an unconverged 3.65 eV. Extrapolating the mesh, from 8 and 16 points, changes that by 0.00 eV. Extrapolating the basis, by runs with harder PAW files and cutoffs of up to 260 eV on a coarser mesh, and by a remainder that is fitted to higher cutoffs in small cells, changes it by +0.05 eV. An edge lies between the mesh's points, where the correction is interpolated. The numerical error is about ±0.06 eV, mostly from the basis.", "Spin–orbit coupling changes r²SCAN's gap by under 0.02 eV.", "The remaining notes are on the crystal's structure and ground state.", "The crystal lies 30 meV per atom above another structure of this formula, a measured one (COD 9004194) in space group C2/c."]}, "run_times": {"this_property": ["G₀W₀@r²SCAN quasiparticle energies with their ground state, 3 runs (27 atoms): from 23 s (4 k-points, 965 bands, 100 eV screening cutoff) to 43 s (4 k-points, 1,042 bands, 105 eV screening cutoff) on 4 vCPUs (AMD EPYC), summing to 1.8 min.", "G₀W₀@r²SCAN quasiparticle energies with their ground state, 2 runs (27 atoms): 44 s (4 k-points, 1,930 bands, 165 eV screening cutoff) and 65 s (16 k-points, 965 bands, 100 eV screening cutoff) on 16 vCPUs (AMD EPYC).", "G₀W₀@r²SCAN quasiparticle energies with their ground state (27 atoms, 4 k-points, 3,693 bands, 260 eV screening cutoff): 2.0 min on 60 vCPUs (Intel Xeon).", "r²SCAN single point with band energies, 2 runs (27 atoms, 32 k-points): 8 s (bands at 2 k-points) and 13 s (bands at 3 k-points) on 4 vCPUs (AMD EPYC).", "r²SCAN+SOC single point with band energies (27 atoms, 32 k-points, with a search for the band edges over many further k-points): 31 s on 16 vCPUs (AMD EPYC).", "Together these used 2.7 vCPU-hours."]}}